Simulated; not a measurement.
{"formula": "Zr4MnFe3", "space_group": "P4/mmm", "property": "orbital make-up of the electronic states", "method": {"name": "r²SCAN, with Löwdin's projections of the states", "program": "our DFT code", "known_error": "In our tests on 61 crystals, our DFT code and VASP agreed within 0.05 eV on a centre and 1 point on a share nine times in ten, but another choice of orbitals often changes a share by 10 to 60% of itself, and typically moves a centre by 0.1 eV, or by 0.3 for an early metal's d and 0.7 for a metal's p."}, "notes": ["Our DFT code projects the states on free atoms' orbitals, made orthogonal by Löwdin's method, and our own script averages over energy, so counts and shares are approximate.", "A shell's centre is the mean energy of the middle 80% of its filled states, over all its element's atoms, and its marks are the means around their 10% and 90% points. Its count includes its share of the bonds, so a formally empty shell has one too.", "Energies are from the Fermi level, and states are counted down to −12 eV, or −17 for Zr 4d. A shell may have gaps between its marks, so its centre is a mean and needn't be a level. Weight in a distant band can pull a mark far out, and the centre too.", "Densities of states are of both spins, and are converged to about 5%, except beside narrow peaks and in dips. Those at the Fermi level are averaged over about 0.1 eV, so beside a steep edge they take in its tail.", "The rest of the states lies in shells that aren't named, such as most elements' outer s, or in no orbital, as between the atoms. Most metals' empty p shells aren't projected on, so their neighbours' counts and shares take in part of that weight.", "The remaining notes are on the crystal's structure and ground state.", "r²SCAN puts the magnetic metals Cr, Fe and Co too low in energy beside many of their compounds, so one that has been made can seem unstable, most of all where that element is among its competing phases.", "r²SCAN can give a metal moments that are too large, or that the real one lacks, and can choose the wrong order."], "structure": {"cell": {"a": 3.231, "c": 13.125}, "sites": [["Zr", "2g", 0, 0, 0.1371], ["Zr", "2g", 0, 0, 0.3785], ["Mn", "1c", 0.5, 0.5, 0], ["Fe", "1d", 0.5, 0.5, 0.5], ["Fe", "2h", 0.5, 0.5, 0.2527]], "relaxed_in": "r²SCAN", "starting_structure": "a guess, made by putting other elements into a known structure and scaling its cell"}, "values": {"filled_shells": {"Zr 4d": {"electrons_per_atom": 3.2, "centre_eV": -2.02, "lower_mark_eV": -3.7, "upper_mark_eV": -0.5}, "Mn 3d": {"electrons_per_atom": 5.6, "centre_eV": -2.69, "lower_mark_eV": -3.6, "upper_mark_eV": -0.8}, "Fe 3d": {"electrons_per_atom": 6.9, "centre_eV": -1.74, "lower_mark_eV": -3.1, "upper_mark_eV": -0.4}}, "states_at_the_fermi_level_per_eV_per_atom": 0.97, "mean_states_per_eV_per_atom_in_ranges_from_the_fermi_level": {"−1.5 to 0 eV": 1.21, "−0.3 to 0 eV": 1.15, "0 to 0.3 eV": 0.9, "0 to 1.5 eV": 0.8}, "shares_at_the_fermi_level_percent": {"Fe 3d": 36, "Zr 4d": 32, "Mn 3d": 13, "the rest": 19}, "states_at_the_fermi_level_per_eV_per_atom_of_its_element": {"Zr 4d": 0.62, "Mn 3d": 1.04, "Fe 3d": 0.93}}, "ground_state": {"method": "r²SCAN", "program": "our DFT code", "energy_above_hull_meV_per_atom": 120, "magnetic_order": "ferrimagnetic"}, "notes_on_the_results": {"notes": ["Within 1.5 eV of the Fermi level the density of states, per eV and atom and averaged over about 0.1 eV, is highest (1.42) at the lower end of that range. Within 1.5 eV of the Fermi level it is lowest (0.57) at +0.65 eV."]}, "run_times": {"this_property": ["Our DFT code, r²SCAN single point with density of states (8 atoms, 363 k-points, 2,000-point k-mesh for the density of states, spin-polarised): 40 s on 16 vCPUs (AMD EPYC)."]}}